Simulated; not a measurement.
{"formula": "Na3V3O8", "space_group": "C2/m", "property": "effective masses", "method": {"name": "r²SCAN+U without spin–orbit coupling or phonons, as the bare bands' conductivity masses, averaged over each edge's carriers at 300 K", "program": "The DFT code and BoltzTraP2 26.3.1"}, "notes": ["A carrier's mass is the harmonic mean over directions.", "The distance to the next band is the least at one k-point, among the states within 0.1 eV of the edge.", "The masses are averaged over magnetic domains.", "The moments are held in their order, which a real crystal may have lost at 300 K. Another order, even of nearly the same energy, can halve or double a heavy mass.", "Values are capped at 50 mₑ. A heavier mass is only rough, and the interpolation's noise can make it far too light.", "These masses can depend strongly on the U, and with the same U two codes differed by a quarter in one of our tests. Real carriers in such a crystal may hop as small polarons, which are left out.", "The remaining notes are on the crystal's structure and ground state.", "In our tests on oxides, the gap in r²SCAN with a U missed measured ones by 0.5 eV on average, and was about as often too wide as too narrow.", "r²SCAN+U can choose the wrong magnetic order, or give one to a crystal that really has none."], "caution": "Some of these results are doubtful; see the notes after them.", "values": {"electron_mass_mₑ": 29, "electron_masses_by_direction_mₑ": {"along b": 14, "at 4° from the normal to the bc plane": 33, "at 4° from c": "over 50"}, "electron_density_of_states_mass_mₑ": 15, "effective_density_of_conduction_states_at_300_K_per_cm3": 1.4e+21, "distance_to_the_next_conduction_band_of_its_spin_eV": 0.51, "hole_mass_mₑ": 11, "hole_masses_by_direction_mₑ": {"along a": 5.5, "along b": 13, "normal to the ab plane": "over 50"}, "hole_density_of_states_mass_mₑ": 13, "effective_density_of_valence_states_at_300_K_per_cm3": 1.1e+21, "distance_to_the_next_valence_band_of_its_spin_eV": 0.01}, "structure": {"cell": {"a": 8.979, "b": 5.624, "c": 6.976, "beta": 91.68}, "sites": [["Na", "2a", 0, 0, 0], ["Na", "4i", 0.3129, 0, 0.7557], ["V", "2c", 0, 0, 0.5], ["V", "4i", 0.3502, 0, 0.2769], ["O", "4i", 0.2214, 0, 0.4487], ["O", "4i", 0.2601, 0, 0.0669], ["O", "8j", 0.0355, 0.2467, 0.7041]], "relaxed_in": "r²SCAN+U (U = 1 eV on V)", "starting_structure": "a calculated one from the Alexandria database"}, "ground_state": {"method": "r²SCAN+U", "program": "dft", "energy_above_hull_meV_per_atom": 8, "magnetic_order": "antiferromagnetic"}, "notes_on_the_results": {"notes": ["Electrons: 14.5 mₑ along b, 32.8 at 4° from the normal to the bc plane and 220 at 4° from c, with a harmonic mean of 28.9. Their density-of-states mass, with all bands and valleys, is 14.7 mₑ. At the edge's own wavevector, the next band of its spin lies 0.63 eV higher. Among the states within 0.1 eV of the edge, that vertical distance falls to about 0.51 eV.", "Holes: 5.48 mₑ along a, 12.6 along b and 1700 normal to the ab plane, with a harmonic mean of 11.4. Their density-of-states mass, with all bands and valleys, is 12.5 mₑ. At the edge's own wavevector, the next band of its spin lies 0.11 eV lower. Among the states within 0.1 eV of the edge, that vertical distance falls to about 0.01 eV.", "The gap of these bands, 1.53 eV, is well under HSE06's, 2.95, but HSE06 can overstate the gaps of such compounds, so either may be the nearer.", "The magnetic cell is twice as large as the crystal's primitive cell. That folds the bands, so the next band can be the same one, brought from another wavevector.", "The remaining notes are on the crystal's structure and ground state.", "Another structure of this formula, one built by analogy with a form of Na₃VP₂O₈, in space group C2/c, lies 5 meV per atom below the crystal."], "on_the_method": {"known_error": "We have no test on magnets or on bands as narrow as its electrons' and holes', whose masses depend strongly on the functional and the U, and whose real carriers often hop as small polarons."}}, "run_times": {"this_property": ["r²SCAN+U single point with band energies, 5 runs (28 atoms, 144 k-points, spin-polarised): from 72 s (bands at 82 k-points) to 4.0 min (bands at 302 k-points) on 16 vCPUs (Intel Xeon), summing to 13 min.", "BoltzTraP2, band interpolation and Boltzmann transport (28 atoms, 6 bands, 384 irreducible k-points): 6 s on 4 vCPUs (AMD EPYC).", "Together these used 3.4 vCPU-hours."]}}